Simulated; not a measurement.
{"formula": "Cs2LiAsI6", "space_group": "Fm-3m", "property": "band gap", "method": {"name": "HSE06, without phonons or spin–orbit coupling, but for the values that name the coupling", "program": "dft", "known_error": "In our tests on 150 semiconductors to which it gave 1 to 4 eV, HSE06 missed the measured gap by 0.3 eV on average, and was up to about 1 eV too narrow in ionic ones."}, "notes": ["The change that spin–orbit coupling makes to the gap is from HSE06 made self-consistent with it.", "In our tests on 16 gaps under 4 eV, HSE06 with the coupling was 0.2 eV narrower than measured on average, and it can be 1 eV narrower in an ionic crystal."], "values": {"band_gap_eV": 2.13, "gap_type": "indirect", "valence_top_at": "Γ", "conduction_bottom_at": "L", "least_direct_gap_eV": 2.49, "least_direct_gap_at": "L", "band_gap_with_spin_orbit_eV": 1.89, "least_direct_gap_with_spin_orbit_eV": 2.19}, "structure": {"cell": {"a": 11.613}, "sites": [["Cs", "8c", 0.25, 0.25, 0.25], ["Li", "4a", 0, 0, 0], ["As", "4b", 0.5, 0.5, 0.5], ["I", "24e", 0.254, 0, 0]], "relaxed_in": "r²SCAN+rVV10", "starting_structure": "a calculated one from the Alexandria database"}, "ground_state": {"method": "r²SCAN+rVV10", "program": "dft", "energy_above_hull_meV_per_atom": 40, "band_gap_eV": 1.64, "band_gap_with_spin_orbit_eV": 1.44, "magnetic_order": "none"}, "run_times": {"this_property": ["HSE06 single point with band energies (10 atoms, 3×3×3 k-mesh, bands at 3 k-points): 16 s on 16 vCPUs (Intel Xeon).", "HSE06 single point (10 atoms, 2×2×2 k-mesh): 6 s on 16 vCPUs (Intel Xeon).", "HSE06+SOC single point (10 atoms, 2×2×2 k-mesh): 70 s on 16 vCPUs (Intel Xeon).", "Together these used 25 vCPU-minutes."]}}